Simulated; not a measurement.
{"formula": "Ta5Mo4Ir", "space_group": "P4/mmm", "property": "Mössbauer parameters", "of": {"nucleus": "193Ir"}, "method": {"name": "r²SCAN", "program": "dft", "known_error": "These runs use's own PAW data, which differ from the ground state's."}, "notes": ["Spin–orbit coupling is left out, which can move the gradients at and beside Ta and Ir. In our tests it moved some heavy elements' by next to nothing, and Bi's in Bi₂Se₃ by over half."], "values": {"sites": {"Ir": {"isomer_shift_mm_per_s": 1.37, "quadrupole_splitting_mm_per_s": -4.27, "Vzz_1e21_V_per_m2": -27.7, "asymmetry": 0, "Vzz_axis": "along c"}}}, "structure": {"cell": {"a": 3.224, "c": 15.937}, "sites": [["Ta", "1a", 0, 0, 0], ["Ta", "2g", 0, 0, 0.2018], ["Ta", "2g", 0, 0, 0.3994], ["Mo", "2h", 0.5, 0.5, 0.1005], ["Mo", "2h", 0.5, 0.5, 0.3034], ["Ir", "1d", 0.5, 0.5, 0.5]], "relaxed_in": "r²SCAN", "starting_structure": "a calculated one from the Alexandria database"}, "ground_state": {"method": "r²SCAN", "program": "dft", "energy_above_hull_meV_per_atom": 58, "magnetic_order": "none"}, "notes_on_the_results": {"notes": ["The parameters are for atoms at rest. Velocities are for the γ ray of 73 keV. The splitting has the sign of eQVzz, for the ground level's tabulated quadrupole moment Q of +751 mb (Stone, IAEA, INDC(NDS)-0833, 2021).", "By Löwdin's projections in the DFT code, Ir's d orbitals hold 7.93 electrons, and dxy + dx²−y² − (dxz + dyz)/2 − dz² is +0.03, with z along the axis of Vzz. These counts move charge from anions to cations, so they compare only between sites with like neighbours, and to about 0.03 electron. A positive imbalance makes Vzz more positive, but uneven p orbitals, which aren't counted, often outweigh it.", "The isomer shift is against Ir metal, from the density at the nucleus by a straight line that is fitted to the measured shifts of 7 sites. So few sites make the known error itself unsure, and five of them are complex ions, which we calculated in salts of our own choice."]}, "run_times": {"this_property": ["r²SCAN single point with electric field gradients (10 atoms, 2,400 k-points): 3.0 min on 4 vCPUs (Intel Xeon).", "r²SCAN single point with electric field gradients on a coarser k-mesh as a check (10 atoms, 1,176 k-points): 58 s on 4 vCPUs (Intel Xeon).", "r²SCAN single point (10 atoms, 512 k-points): 25 s on 4 vCPUs (AMD EPYC).", "Together these used 17 vCPU-minutes."]}}